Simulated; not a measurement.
{"material": "amorphous Ti₀.₈B₀.₂O₁.₆₃N₀.₁₈ on monolayer WS₂", "family": "amorphous insulators on monolayer channels", "design": {"channel": "WS2", "host": "Ti", "guest": "B", "share": 0.2, "nitrogen": 0.1}, "what": "one periodic stack of amorphous Ti₀.₈B₀.₂O₁.₆₃N₀.₁₈ and monolayer WS₂, with two interfaces", "formula": "Ti36W12B9H8N9O76S24", "method": "A stack is periodic, with one perfect trigonal prismatic sheet of 12 formula units between the two faces of a film of the insulator. The film was melted and quenched alone by the learned potential PET-MAD, with every mass set to 25 u, and four hydrogens on each face, which extra anions balance (two H₂O in an oxide). Restraints kept it within 21 Å, the anions apart, and each hydrogen on an anion near its face. That potential, with D3's dispersion, laid the sheet on the film and set the stack's height. Then r²SCAN+rVV10 relaxed its atoms for up to about eight steps at Γ, and r²SCAN at one other k-point lined up the sheet and the film's middle by the potentials at their atoms. The insulator's edges are medians over 6 cells of the glass alone, which PET-MAD quenched and r²SCAN relaxed. They are from PBE0 with 1/ε∞ of exact exchange, in one snapshot of PET-MAD's zero-point and 300 K vibrations. The sheet is cut from the 2H crystal, as r²SCAN+rVV10 relaxes that. Its edges are the free sheet's in HSE06, each moved as spin–orbit coupling moves r²SCAN's. The code is our DFT code, but for the crystal, the spin–orbit shifts and the glass's ε∞, which are VASP's.", "check_against_measurements": {"summary": "This method failed its check, against 20 barriers for holes by photoemission on MoS₂ and WS₂ of one or more layers. A change of insulator was 1.31 eV off (root mean square), where 0.5 was allowed and predicting no change gives 1.28. The values were 1.0 eV off, and the worst, one each of TiO₂ and ZnO, 2.5 eV. Three changes of channel on silica were 0.95 eV off, against 0.57. Six conduction edges by internal photoemission were from 0.4 eV too low to 1.4 eV too high. These figures are from before hydrogen was tethered to the anions in the melt. The channel's gap, which the barrier for electrons subtracts, is unchecked, as are the density, the permittivity and the bonds.", "properties": {}}, "caveats": ["The barriers rest on the dipoles of the film's faces, which the potential and the assumed amount of hydrogen set, and the standard errors leave that out. The potential feels no long-range field, and nothing keeps a film unpolarised. So a stack's barriers are for the film's middle, between faces whose own can differ by 2 eV. An insulator that is grown on a sheet may meet it quite differently, and its screening of the sheet's gap isn't included.", "A stack has a gap if r²SCAN gives it over 0.3 eV at its one k-point. The others are averaged in, and the mean is unsound if they are the majority.", "By our own rule, a cell is partly crystallised if its cations' strongest Bragg peak is over half a perfect crystal's. Glassy ones have 0.15 to 0.4 of it, and some lie between.", "The hybrid's gaps of these glasses can miss those of real films by about 2 eV either way. Silica's is 9.9 eV against a measured 8.9 (Afanas'ev and Stesmans, 2000).", "The quick quench leaves defects in some films, such as molecules of water, or silicon with under four anions."], "this_stack": {"electron_barrier_ev": -0.174, "hole_barrier_ev": 2.305, "r2scan_gap_at_one_k_point_ev": 1.324}, "mean_of_all_stacks": {"electron_barrier_ev": 0.033, "hole_barrier_ev": 2.101, "percent_with_a_gap": 100.0}, "partly_crystallised": false, "strongest_bragg_peak_of_the_cations": 0.296, "closest_pair_across_without_hydrogen": {"atoms": "S–O", "angstrom": 2.84}, "hydrogens_on_no_anion": 0, "oxygens_with_two_or_more_hydrogens": 0, "quench_ps": 14.4, "structure_from_learned_potential": {"lattice_angstrom": [[10.97, 0.0, 0.0], [-5.485, 9.5, 0.0], [0.0, 0.0, 24.739]], "sites_fractional": [["W", 0.1535, 0.6554, 0.0663], ["S", 0.8204, 0.3226, 0.0028], ["S", 0.8205, 0.3205, 0.1294], ["W", 0.3208, 0.9889, 0.0662], ["S", 0.9846, 0.6527, 0.0048], ["S", 0.9871, 0.6555, 0.1298], ["W", 0.154, 0.1559, 0.0659], ["S", 0.8208, 0.8208, 0.0027], ["S", 0.8202, 0.8228, 0.129], ["W", 0.3212, 0.4888, 0.0657], ["S", 0.9875, 0.1553, 0.0023], ["S", 0.9857, 0.1537, 0.1279], ["W", 0.4871, 0.8218, 0.0659], ["S", 0.1537, 0.4894, 0.0028], ["S", 0.1541, 0.4892, 0.1282], ["W", 0.4869, 0.3221, 0.0662], ["S", 0.1537, 0.989, 0.0038], ["S", 0.1539, 0.9894, 0.1292], ["W", 0.6533, 0.6549, 0.0663], ["S", 0.3205, 0.3218, 0.0026], ["S", 0.3197, 0.3222, 0.1291], ["W", 0.8196, 0.9879, 0.0651], ["S", 0.4879, 0.6556, 0.0027], ["S", 0.487, 0.6556, 0.1292], ["W", 0.6534, 0.1555, 0.0657], ["S", 0.3196, 0.8213, 0.0035], ["S", 0.3207, 0.8224, 0.1293], ["W", 0.8186, 0.4869, 0.0671], ["S", 0.4864, 0.1556, 0.003], ["S", 0.4872, 0.1554, 0.1294], ["W", 0.9868, 0.8216, 0.0665], ["S", 0.6539, 0.4888, 0.0032], ["S", 0.6524, 0.4887, 0.1297], ["W", 0.9865, 0.3215, 0.0655], ["S", 0.6529, 0.9884, 0.0023], ["S", 0.6543, 0.9893, 0.1285], ["Ti", 0.5802, 0.6181, 0.6026], ["Ti", 0.1502, 0.1036, 0.5697], ["O", 0.2672, 0.9871, 0.4808], ["O", 0.6943, 0.6129, 0.262], ["O", 0.4965, 0.4812, 0.3507], ["O", 0.2062, 0.7978, 0.3417], ["Ti", 0.6395, 0.3355, 0.8033], ["O", 0.3535, 0.8413, 0.6616], ["B", 0.7217, 0.9067, 0.8257], ["Ti", 0.1425, 0.6104, 0.3577], ["Ti", 0.7154, 0.8563, 0.6764], ["O", 0.4724, 0.5526, 0.5377], ["O", 0.025, 0.3011, 0.2301], ["Ti", 0.281, 0.9047, 0.7173], ["O", 0.6498, 0.9908, 0.6498], ["O", 0.0273, 0.7681, 0.8135], ["O", 0.363, 0.3497, 0.7303], ["Ti", 0.4623, 0.5615, 0.7126], ["O", 0.8966, 0.9932, 0.7016], ["O", 0.0918, 0.5046, 0.6302], ["O", 0.8096, 0.618, 0.7336], ["O", 0.328, 0.1347, 0.5765], ["O", 0.4962, 0.5541, 0.7931], ["O", 0.7683, 0.8219, 0.4716], ["O", 0.0495, 0.9094, 0.5864], ["O", 0.0604, 0.884, 0.4371], ["O", 0.1393, 0.1553, 0.6439], ["O", 0.7617, 0.4698, 0.3521], ["O", 0.5938, 0.9023, 0.8215], ["Ti", 0.1235, 0.3266, 0.6414], ["O", 0.7143, 0.54, 0.4536], ["N", 0.9456, 0.2323, 0.4616], ["O", 0.1189, 0.8063, 0.913], ["N", 0.3984, 0.9723, 0.8821], ["Ti", 0.3259, 0.4582, 0.3715], ["O", 0.0612, 0.4013, 0.3849], ["O", 0.1911, 0.4874, 0.4988], ["B", 0.3117, 0.9269, 0.3576], ["O", 0.8417, 0.019, 0.8103], ["Ti", 0.7357, 0.9443, 0.5095], ["O", 0.6087, 0.0936, 0.269], ["Ti", 0.938, 0.1663, 0.7625], ["O", 0.13, 0.1008, 0.4883], ["Ti", 0.9964, 0.6693, 0.7545], ["O", 0.1508, 0.6822, 0.715], ["N", 0.5632, 0.4731, 0.6535], ["Ti", 0.7333, 0.4857, 0.678], ["O", 0.0392, 0.6229, 0.422], ["O", 0.9423, 0.2629, 0.6008], ["O", 0.6176, 0.8835, 0.3529], ["O", 0.6724, 0.2227, 0.3478], ["O", 0.5944, 0.8237, 0.5525], ["O", 0.5021, 0.1624, 0.637], ["B", 0.0096, 0.4411, 0.8031], ["Ti", 0.6866, 0.6461, 0.7986], ["O", 0.7758, 0.3389, 0.6477], ["N", 0.8306, 0.3537, 0.4209], ["Ti", 0.4467, 0.0001, 0.4863], ["N", 0.6167, 0.3222, 0.7246], ["O", 0.3005, 0.8867, 0.7904], ["O", 0.0701, 0.5156, 0.2968], ["Ti", 0.5122, 0.0074, 0.8115], ["O", 0.7273, 0.6398, 0.5486], ["O", 0.3003, 0.4783, 0.6534], ["O", 0.0785, 0.859, 0.7107], ["Ti", 0.6243, 0.4694, 0.3086], ["O", 0.2186, 0.3527, 0.3157], ["Ti", 0.9108, 0.7316, 0.5788], ["O", 0.0522, 0.2988, 0.7054], ["Ti", 0.6359, 0.6381, 0.4831], ["Ti", 0.8675, 0.5248, 0.47], ["Ti", 0.1348, 0.2936, 0.4839], ["O", 0.1059, 0.1328, 0.7636], ["O", 0.9724, 0.3034, 0.8102], ["O", 0.7822, 0.1652, 0.731], ["O", 0.5673, 0.1895, 0.4779], ["Ti", 0.2786, 0.2349, 0.8045], ["O", 0.6476, 0.1831, 0.8296], ["Ti", 0.3518, 0.6337, 0.5145], ["Ti", 0.9141, 0.4307, 0.5993], ["O", 0.3257, 0.0508, 0.3395], ["N", 0.9948, 0.6787, 0.5192], ["N", 0.5167, 0.7101, 0.6514], ["O", 0.7072, 0.511, 0.8333], ["O", 0.3232, 0.7788, 0.4782], ["O", 0.835, 0.3937, 0.527], ["O", 0.3207, 0.6332, 0.3701], ["O", 0.4569, 0.262, 0.8167], ["Ti", 0.7134, 0.0202, 0.301], ["O", 0.9195, 0.4782, 0.7798], ["O", 0.2724, 0.3505, 0.431], ["N", 0.6226, 0.9877, 0.4604], ["O", 0.2948, 0.0856, 0.7091], ["O", 0.4923, 0.6743, 0.4501], ["O", 0.5769, 0.298, 0.2762], ["Ti", 0.7395, 0.2033, 0.4795], ["O", 0.5003, 0.0312, 0.7344], ["B", 0.7526, 0.3504, 0.3727], ["O", 0.4107, 0.9374, 0.3946], ["Ti", 0.2622, 0.6356, 0.6659], ["B", 0.1503, 0.9994, 0.4652], ["O", 0.3252, 0.6891, 0.5825], ["O", 0.7735, 0.7675, 0.6303], ["O", 0.3922, 0.6637, 0.8743], ["Ti", 0.6502, 0.1469, 0.6879], ["O", 0.7211, 0.7875, 0.845], ["O", 0.7348, 0.9094, 0.251], ["O", 0.8942, 0.5908, 0.6259], ["B", 0.4262, 0.0976, 0.5915], ["Ti", 0.4873, 0.8669, 0.6042], ["O", 0.2054, 0.0725, 0.8486], ["O", 0.6572, 0.7349, 0.734], ["O", 0.9022, 0.0432, 0.5598], ["O", 0.1412, 0.5426, 0.8199], ["Ti", 0.0813, 0.0281, 0.7029], ["Ti", 0.3112, 0.5494, 0.8172], ["O", 0.2563, 0.3664, 0.8368], ["Ti", 0.5016, 0.8307, 0.4094], ["Ti", 0.0451, 0.3313, 0.3021], ["B", 0.8693, 0.1444, 0.5712], ["N", 0.4498, 0.9947, 0.5633], ["Ti", 0.4465, 0.2721, 0.689], ["B", 0.9529, 0.3276, 0.4205], ["O", 0.8857, 0.1594, 0.3194], ["O", 0.7468, 0.1228, 0.5473], ["O", 0.1691, 0.2821, 0.5579], ["B", 0.6123, 0.2037, 0.2959], ["Ti", 0.1351, 0.7741, 0.469], ["O", 0.336, 0.6123, 0.7394], ["Ti", 0.1945, 0.9058, 0.8508], ["H", 0.2515, 0.038, 0.3154], ["H", 0.7942, 0.9472, 0.2196], ["H", 0.7012, 0.7046, 0.2597], ["H", 0.0693, 0.378, 0.2046], ["H", 0.4388, 0.0543, 0.9086], ["H", 0.4934, 0.7077, 0.8776], ["H", 0.3944, 0.8884, 0.9018], ["H", 0.0277, 0.7241, 0.9078]]}, "structure_after_r2scan": {"lattice_angstrom": [[10.97, 0.0, 0.0], [-5.485, 9.5, 0.0], [0.0, 0.0, 24.739]], "sites_fractional": [["W", 0.1381, 0.6332, 0.0666], ["S", 0.8045, 0.2996, 0.0031], ["S", 0.8047, 0.2984, 0.1304], ["W", 0.3049, 0.9661, 0.0669], ["S", 0.9692, 0.6306, 0.0042], ["S", 0.9715, 0.6328, 0.1304], ["W", 0.1385, 0.1333, 0.0668], ["S", 0.805, 0.7985, 0.0029], ["S", 0.8051, 0.7999, 0.13], ["W", 0.3057, 0.4662, 0.0664], ["S", 0.9719, 0.1327, 0.0027], ["S", 0.9701, 0.1307, 0.1293], ["W", 0.4715, 0.7992, 0.0667], ["S", 0.1384, 0.4663, 0.003], ["S", 0.1388, 0.4667, 0.129], ["W", 0.4714, 0.2999, 0.0671], ["S", 0.1386, 0.9678, 0.0039], ["S", 0.1384, 0.9664, 0.1304], ["W", 0.6386, 0.6326, 0.0669], ["S", 0.3052, 0.2995, 0.0031], ["S", 0.3047, 0.2999, 0.1305], ["W", 0.8044, 0.9653, 0.0659], ["S", 0.4726, 0.6329, 0.0033], ["S", 0.4719, 0.6328, 0.1302], ["W", 0.6384, 0.1328, 0.0666], ["S", 0.3051, 0.7993, 0.0035], ["S", 0.3049, 0.7994, 0.1303], ["W", 0.8039, 0.465, 0.0673], ["S", 0.4717, 0.1338, 0.0038], ["S", 0.4719, 0.1329, 0.1303], ["W", 0.9717, 0.7996, 0.0667], ["S", 0.6382, 0.4658, 0.0035], ["S", 0.6378, 0.4658, 0.1307], ["W", 0.9709, 0.2987, 0.0663], ["S", 0.6374, 0.9657, 0.0028], ["S", 0.6383, 0.9661, 0.1297], ["Ti", 0.5854, 0.6229, 0.6024], ["Ti", 0.157, 0.1103, 0.569], ["O", 0.2702, 0.9959, 0.4811], ["O", 0.7009, 0.6179, 0.2604], ["O", 0.499, 0.4946, 0.3509], ["O", 0.2073, 0.8035, 0.341], ["Ti", 0.6437, 0.3378, 0.8027], ["O", 0.3637, 0.849, 0.6612], ["B", 0.724, 0.9086, 0.8238], ["Ti", 0.1417, 0.6164, 0.3574], ["Ti", 0.7183, 0.86, 0.6761], ["O", 0.477, 0.5603, 0.5378], ["O", 0.0027, 0.2841, 0.2339], ["Ti", 0.2892, 0.9127, 0.7167], ["O", 0.6551, 0.9982, 0.6488], ["O", 0.0333, 0.7715, 0.8126], ["O", 0.3687, 0.3559, 0.7297], ["Ti", 0.4671, 0.5656, 0.7132], ["O", 0.9021, 0.9993, 0.7011], ["O", 0.0993, 0.5131, 0.6287], ["O", 0.8165, 0.6227, 0.7331], ["O", 0.3353, 0.1438, 0.5752], ["O", 0.5032, 0.5559, 0.7923], ["O", 0.7712, 0.8273, 0.4713], ["O", 0.0546, 0.9177, 0.5866], ["O", 0.0677, 0.8926, 0.4345], ["O", 0.1455, 0.162, 0.6428], ["O", 0.7645, 0.4785, 0.3519], ["O", 0.596, 0.9036, 0.8175], ["Ti", 0.1286, 0.333, 0.6398], ["O", 0.7162, 0.5451, 0.453], ["N", 0.9486, 0.2411, 0.4617], ["O", 0.1206, 0.8026, 0.9125], ["N", 0.4029, 0.9714, 0.881], ["Ti", 0.3253, 0.465, 0.3708], ["O", 0.0664, 0.4126, 0.3865], ["O", 0.1932, 0.4941, 0.4993], ["B", 0.3119, 0.9322, 0.3575], ["O", 0.8445, 0.022, 0.8092], ["Ti", 0.7405, 0.9518, 0.5086], ["O", 0.6052, 0.1008, 0.2736], ["Ti", 0.9433, 0.1695, 0.762], ["O", 0.1306, 0.1061, 0.4876], ["Ti", 0.0051, 0.6753, 0.7534], ["O", 0.1603, 0.6899, 0.7138], ["N", 0.5695, 0.4779, 0.653], ["Ti", 0.74, 0.4918, 0.6776], ["O", 0.0417, 0.63, 0.4224], ["O", 0.9453, 0.2693, 0.6006], ["O", 0.6161, 0.8875, 0.3526], ["O", 0.6585, 0.2285, 0.3531], ["O", 0.602, 0.8321, 0.5526], ["O", 0.5075, 0.1682, 0.6363], ["B", 0.0179, 0.4459, 0.8016], ["Ti", 0.694, 0.6501, 0.7981], ["O", 0.7817, 0.3463, 0.6473], ["N", 0.8332, 0.362, 0.4211], ["Ti", 0.45, 0.0102, 0.4844], ["N", 0.6235, 0.3274, 0.7238], ["O", 0.3041, 0.8943, 0.7897], ["O", 0.0681, 0.5183, 0.2969], ["Ti", 0.5175, 0.0122, 0.8104], ["O", 0.731, 0.6446, 0.5481], ["O", 0.3052, 0.4847, 0.6536], ["O", 0.0854, 0.8646, 0.7098], ["Ti", 0.6261, 0.4787, 0.309], ["O", 0.2158, 0.3578, 0.3162], ["Ti", 0.915, 0.7392, 0.5789], ["O", 0.0561, 0.3003, 0.7038], ["Ti", 0.639, 0.6435, 0.483], ["Ti", 0.8702, 0.5314, 0.4703], ["Ti", 0.1383, 0.3016, 0.4834], ["O", 0.1119, 0.1359, 0.7631], ["O", 0.9797, 0.308, 0.809], ["O", 0.7874, 0.1701, 0.7305], ["O", 0.5712, 0.1983, 0.4778], ["Ti", 0.28, 0.2339, 0.8055], ["O", 0.6537, 0.1865, 0.8288], ["Ti", 0.3555, 0.6409, 0.514], ["Ti", 0.921, 0.4394, 0.5987], ["O", 0.3279, 0.0566, 0.3392], ["N", 0.9984, 0.6897, 0.5187], ["N", 0.5239, 0.7157, 0.6518], ["O", 0.713, 0.513, 0.8323], ["O", 0.3261, 0.7859, 0.4793], ["O", 0.8424, 0.4032, 0.5271], ["O", 0.321, 0.6406, 0.3707], ["O", 0.4599, 0.2607, 0.8136], ["Ti", 0.7159, 0.0334, 0.3037], ["O", 0.9292, 0.4833, 0.7773], ["O", 0.2756, 0.3585, 0.4309], ["N", 0.6237, 0.9938, 0.46], ["O", 0.2991, 0.0921, 0.7081], ["O", 0.4939, 0.6812, 0.4502], ["O", 0.5713, 0.3043, 0.2789], ["Ti", 0.7418, 0.2077, 0.4783], ["O", 0.5042, 0.0379, 0.7335], ["B", 0.7499, 0.3584, 0.3741], ["O", 0.4081, 0.941, 0.3957], ["Ti", 0.2704, 0.6429, 0.6645], ["B", 0.1541, 0.0073, 0.4639], ["O", 0.334, 0.6975, 0.5826], ["O", 0.7785, 0.7728, 0.6299], ["O", 0.4024, 0.6659, 0.8744], ["Ti", 0.6569, 0.1551, 0.6875], ["O", 0.7229, 0.7901, 0.8444], ["O", 0.7605, 0.9466, 0.2513], ["O", 0.9005, 0.5978, 0.6254], ["B", 0.4323, 0.1051, 0.5906], ["Ti", 0.4942, 0.8789, 0.6029], ["O", 0.2088, 0.0747, 0.8505], ["O", 0.6654, 0.74, 0.7341], ["O", 0.9048, 0.0496, 0.5595], ["O", 0.149, 0.5472, 0.8193], ["Ti", 0.0859, 0.0324, 0.7015], ["Ti", 0.3186, 0.553, 0.8174], ["O", 0.2606, 0.3687, 0.8363], ["Ti", 0.5011, 0.8344, 0.4088], ["Ti", 0.0407, 0.3358, 0.304], ["B", 0.8724, 0.1513, 0.5709], ["N", 0.4528, 0.0014, 0.562], ["Ti", 0.4518, 0.2787, 0.6889], ["B", 0.9552, 0.3364, 0.4207], ["O", 0.8783, 0.1755, 0.3288], ["O", 0.7512, 0.1303, 0.5458], ["O", 0.1724, 0.2881, 0.5576], ["B", 0.6041, 0.2095, 0.3001], ["Ti", 0.1393, 0.7819, 0.4683], ["O", 0.3431, 0.6174, 0.7397], ["Ti", 0.1985, 0.9077, 0.852], ["H", 0.2559, 0.0439, 0.3138], ["H", 0.835, 0.0013, 0.2258], ["H", 0.7103, 0.7104, 0.2579], ["H", 0.0474, 0.3523, 0.205], ["H", 0.4426, 0.0514, 0.9084], ["H", 0.5035, 0.7089, 0.8785], ["H", 0.3978, 0.8857, 0.8996], ["H", 0.0388, 0.7112, 0.9069]]}, "definitions": "The barrier for holes is the channel's valence edge less the insulator's, and that for electrons is the insulator's conduction edge less the channel's. By our own rule, the glass's valence edge passes over one filled level for every 20 anions, which in oxides usually puts it 0.2 to 0.7 eV under the highest, and with nitrogen can put it further. Its conduction edge passes over up to as many empty levels that are spread over fewer than ten atoms.", "run_times": ["r²SCAN and HSE06 on the channel in our DFT code, 2 runs (3 to 12 atoms): 22 to 28 s each on 16 vCPUs (AMD EPYC, Intel Xeon).", "melt, quench and vibrations of the glass with PET-MAD, 6 runs (112 atoms): 1,031 to 2,638 s each on 4 vCPUs (AMD EPYC, Intel Xeon).", "r²SCAN relaxation of the glass in our DFT code, 6 runs (112 atoms): 287 to 1,018 s each on 16 vCPUs (AMD EPYC, Intel Xeon).", "levels of the glass in our DFT code, once with HSE06 and twice with dielectric-dependent PBE0, 6 runs (112 atoms): 287 to 1,979 s each on 16 vCPUs (AMD EPYC, Intel Xeon).", "melt and quench of the film with PET-MAD, 16 runs (138 atoms): 1,077 to 2,976 s each on 4 vCPUs (AMD EPYC, Intel Xeon).", "relaxation of the sheet on the film with PET-MAD and D3, 16 runs (174 atoms): 330 to 951 s each on 4 vCPUs (AMD EPYC, Intel Xeon).", "r²SCAN+rVV10 relaxation of the stack in our DFT code, 16 runs (174 atoms): 72 to 234 s each on 16 vCPUs (AMD EPYC, Intel Xeon)."]}